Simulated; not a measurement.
{"formula": "LaAg4Al2", "space_group": "I4/mmm", "property": "orbital make-up of the electronic states", "method": {"name": "r²SCAN, with Löwdin's projections of the states", "program": "our DFT code", "known_error": "In our tests on 61 crystals, our DFT code and VASP agreed within 0.05 eV on a centre and 1 point on a share nine times in ten, but another choice of orbitals often changes a share by 10 to 60% of itself, and typically moves a centre by 0.1 eV, or by 0.3 for an early metal's d and 0.7 for a metal's p."}, "notes": ["Our DFT code projects the states on free atoms' orbitals, made orthogonal by Löwdin's method, and our own script averages over energy, so counts and shares are approximate.", "A shell's centre is the mean energy of the middle 80% of its filled states, over all its element's atoms, and its marks are the means around their 10% and 90% points. Its count includes its share of the bonds, so a formally empty shell has one too.", "Energies are from the Fermi level, and states are counted down to −12 eV, or −17 for La 5d and Al 3p. A shell may have gaps between its marks, so its centre is a mean and needn't be a level. Weight in a distant band can pull a mark far out, and the centre too.", "Densities of states are of both spins, and are converged to about 5%, except beside narrow peaks and in dips. Those at the Fermi level are averaged over about 0.1 eV, so beside a steep edge they take in its tail.", "The rest of the states lies in shells that aren't named, such as most elements' outer s, or in no orbital, as between the atoms. Most metals' empty p shells aren't projected on, so their neighbours' counts and shares take in part of that weight.", "The d shell of La is wide enough to take in part of the neighbours' states, so its weight in the filled states and at the Fermi level can be too high.", "The f shell of La is empty in the free atom, so its count is mixed in from other states, and its weight in the filled states and at the Fermi level depends much on the projection."], "values": {"filled_shells": {"La 5d": {"electrons_per_atom": 2.4, "centre_eV": -2.56, "lower_mark_eV": -6.3, "upper_mark_eV": -0.3}, "La 4f": {"electrons_per_atom": 0.2, "centre_eV": -2.57, "lower_mark_eV": -5.9, "upper_mark_eV": -0.2}, "Ag 4d": {"electrons_per_atom": 9.7, "centre_eV": -5.39, "lower_mark_eV": -6.3, "upper_mark_eV": -4.2}, "Al 3p": {"electrons_per_atom": 2.6, "centre_eV": -3.26, "lower_mark_eV": -6.7, "upper_mark_eV": -0.5}}, "states_at_the_fermi_level_per_eV_per_atom": 0.4, "mean_states_per_eV_per_atom_in_ranges_from_the_fermi_level": {"−1.5 to 0 eV": 0.38, "−0.3 to 0 eV": 0.42, "0 to 0.3 eV": 0.36, "0 to 1.5 eV": 0.33}, "shares_at_the_fermi_level_percent": {"La 5d": 33, "Al 3p": 30, "Ag 4d": 8, "La 4f": 3, "the rest": 25}, "states_at_the_fermi_level_per_eV_per_atom_of_its_element": {"La 5d": 0.91, "La 4f": 0.096, "Ag 4d": 0.057, "Al 3p": 0.43}}, "structure": {"cell": {"a": 7.028, "c": 5.464}, "sites": [["La", "2a", 0, 0, 0], ["Ag", "8h", 0.3037, 0.3037, 0], ["Al", "4d", 0, 0.5, 0.25]], "relaxed_in": "r²SCAN", "starting_structure": "a calculated one from the Alexandria database"}, "ground_state": {"method": "r²SCAN", "program": "our DFT code", "energy_above_hull_meV_per_atom": 44, "magnetic_order": "none"}, "notes_on_the_results": {"notes": ["Within 1.5 eV of the Fermi level the density of states, per eV and atom and averaged over about 0.1 eV, is highest (0.58) at the upper end of that range. Within 1.5 eV of the Fermi level it is lowest (0.19) at +0.70 eV."]}, "run_times": {"this_property": ["Our DFT code, r²SCAN single point with density of states (7 atoms, 8×8×8 k-mesh, 15×15×15 k-mesh for the density of states): 13 s on 16 vCPUs (AMD EPYC)."]}}